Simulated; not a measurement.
{"formula": "RhGa2", "space_group": "Cmcm", "property": "electric field gradients and quadrupole couplings", "method": {"name": "r²SCAN", "program": "dft", "known_error": "In our tests on 74 crystals, 83 quadrupole couplings of various elements lay typically 10% from the measured ones, and within 25% four times in five, though small ones can be far off."}, "notes": ["The gradients are for atoms at rest. Vzz is the tensor's principal value of largest size. A coupling is the size of eQVzz/h, for the isotope's tabulated quadrupole moment Q (Stone, IAEA, INDC(NDS)-0833, 2021). A site's number counts its element's sites in the structure's order."], "caution": "Some of these results are doubtful; see the notes after them.", "values": {"sites": {"Rh1": {"Vzz_1e21_V_per_m2": 1.91, "asymmetry": 0.81}, "Rh2": {"Vzz_1e21_V_per_m2": -5.63, "asymmetry": 0.25}, "Ga1": {"Vzz_1e21_V_per_m2": 8.28, "asymmetry": 0.97, "Vzz_axis": "along c", "isotope": "69Ga", "quadrupole_coupling_size_MHz": 34.3, "highest_NQR_line_MHz": 19.6}, "Ga2": {"Vzz_1e21_V_per_m2": -8.3, "asymmetry": 0.89, "Vzz_axis": "along b (along its bonds to Ga and Rh)", "isotope": "69Ga", "quadrupole_coupling_size_MHz": 34.3, "highest_NQR_line_MHz": 19.3}, "Ga3": {"Vzz_1e21_V_per_m2": 6.39, "asymmetry": 0.94, "Vzz_axis": "at 88° to its shortest bond (to Rh)", "isotope": "69Ga", "quadrupole_coupling_size_MHz": 26.4, "highest_NQR_line_MHz": 15.0}, "Ga4": {"Vzz_1e21_V_per_m2": 4.04, "asymmetry": 0.98, "isotope": "69Ga", "quadrupole_coupling_size_MHz": 16.7, "highest_NQR_line_MHz": 9.6}}}, "structure": {"cell": {"a": 3.76, "b": 13.197, "c": 10.981}, "sites": [["Rh", "4c", 0, 0.145, 0.25], ["Rh", "8f", 0, 0.3599, 0.1224], ["Ga", "4c", 0, 0.7671, 0.25], ["Ga", "4c", 0, 0.9586, 0.25], ["Ga", "8f", 0, 0.1804, 0.0227], ["Ga", "8f", 0, 0.4437, 0.6044]], "relaxed_in": "r²SCAN", "starting_structure": "a guess, made by putting other elements into another crystal's structure, and relaxing or resizing it with learned potentials"}, "ground_state": {"method": "r²SCAN", "program": "dft", "energy_above_hull_meV_per_atom": 13, "magnetic_order": "none"}, "notes_on_the_results": {"notes": ["By Löwdin's projections, Ga1's p orbital along the axis of Vzz holds 0.58 electrons, and the two across it 0.75 each on average; Ga2's p orbital along the axis of Vzz holds 0.80 electrons, and the two across it 0.68 each on average; Ga3's p orbital along the axis of Vzz holds 0.62 electrons, and the two across it 0.74 each on average. These counts move charge from anions to cations, so they compare only between sites with like neighbours, and to about 0.03 electron. In our tests an imbalance of under 0.2 electron followed the gradient poorly.", "At Rh1 and Rh2, a coarser mesh of k-points may change the gradient by up to a quarter, or by 0.04 × 10²¹ V/m² where it is small.", "Where the asymmetry is near 1, Vzz's sign and axis say little.", "The remaining notes are on the crystal's structure and ground state.", "The crystal lies 13 meV per atom above another structure of this formula, one from OQMD in space group Pnma."]}, "run_times": {"this_property": ["r²SCAN single point with electric field gradients, 2 runs (18 atoms): 33 s (432 k-points) and 48 s (800 k-points) on 16 vCPUs (Intel Xeon).", "r²SCAN single point (18 atoms, 432 k-points): 47 s on 16 vCPUs (Intel Xeon).", "Together these used 34 vCPU-minutes."]}}